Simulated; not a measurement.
{"formula": "CeC2", "space_group": "I4/mmm", "property": "relaxed structure and ground state", "method": {"name": "r²SCANh", "program": "dft", "in_general": "The crystal is relaxed with density functional theory in a plane-wave PAW code, using r²SCANh, a hybrid of r²SCAN with a tenth of exact exchange, with spin. DFT starts from a learned potential's guess (PET-MAD or PET-OMat) where that lies near the starting structure, and from the starting structure too where the guess goes far. A few collinear magnetic orders are tried wherever a moment survives, and the relaxation keeps the starting symmetry unless such an order lowers it. All this is at 0 K, for perfectly ordered crystals, without zero-point energy, spin–orbit coupling, a Hubbard U or long-range dispersion forces. Here r²SCAN relaxes each crystal first and searches its magnetic orders. r²SCANh then relaxes it again on a coarser k-mesh, and its energy is corrected to the usual mesh by the change that r²SCAN shows between the two. That leaves an error of about 2 meV per atom in an insulator, and up to 20 in a metal. Where both functionals give a crystal no moments and a gap of over 0.15 eV, and r²SCAN shows that the coarser mesh displaces its structure, that is corrected in the same way.", "caveats": ["Elemental Ce has several states of the f electrons in r²SCANh, and we haven't checked that the lowest is found. So a formation energy is less sure than usual."]}, "notes": ["Ce's 4f electrons are in the valence. Functionals often place such levels poorly, and we haven't tested r²SCANh on them.", "r²SCANh began from r²SCAN's result, and ran on a coarser k-mesh. Its energy is corrected to the usual mesh by the change that r²SCAN shows between the two, which in a metal leaves it uncertain by 5 to 20 meV per atom.", "Elemental Ce has several states of the f electrons in r²SCANh, and we haven't checked that the lowest is found. So a formation energy is less sure than usual."], "structure": {"cell": {"a": 3.876, "c": 6.47}, "sites": [["Ce", "2a", 0, 0, 0], ["C", "4e", 0, 0, 0.4006]], "relaxed_in": "r²SCANh", "starting_structure": "a measured one from the Crystallography Open Database", "before_relaxation": {"space_group": "I4/mmm", "cell": {"a": 3.875, "c": 6.477}, "sites": [["Ce", "2a", 0, 0, 0], ["C", "4e", 0, 0, 0.4011]]}}, "values": {"volume_Å3_per_atom": 16.2, "density_g_per_cm3": 5.61, "formation_energy_eV_per_atom": -0.366, "band_gap_eV": 0.0, "magnetic_order": "antiferromagnetic", "net_spin_moment_μB_per_formula_unit": 0.0, "largest_atomic_spin_moment_μB": 0.93}, "measured": ["Measured at an unlisted temperature: a = 3.875 Å and c = 6.477 Å (Atoji, Journal of Chemical Physics 46, 1891, 1967; COD 1528322). The relaxed volume is 0.1% smaller. In the measured cell, the relaxed fractional coordinates put every atom within 0.01 Å of its measured place."], "notes_on_the_results": {"notes": ["Relaxed CeC₂: space group I4/mmm, 3 atoms in the primitive cell, 16.20 Å³ per atom, 5.61 g/cm³", "Neighbours: Ce has 10 C (2 at 2.59 and 8 at 2.81 Å) and 4 Ce at 3.88 Å. C has 1 C at 1.29 Å and 5 Ce (1 at 2.59 and 4 at 2.81 Å).", "Formation energy: −0.366 eV per atom, from double hcp Ce (space group P6_3/mmc, ferrimagnetic in the lowest state that our search found in r²SCANh; r²SCANh puts this form 228 meV per atom lower than fcc Ce) and graphite (space group P6_3/mmc).", "Magnetism: undecided, since r²SCANh can't rank its best parallel and opposed orders. The results here are for the one that is antiferromagnetic, with no net moment. Spins are parallel out to 3.88 Å, and opposed in all of the Ce–Ce pairs at 4.24 Å and in none at 5.48 Å. The spins form alternating (001) layers, 3.2 Å apart. The moments within atomic spheres, whose radii are about 0.4 of each atom's shortest bond and so grow with it, are Ce ±0.93 μB. r²SCAN searched the magnetic orders from nine collinear starts, and its best with opposed spins was then relaxed in r²SCANh, as were parallel spins. In r²SCANh it lies 5.0 meV per Ce below them, give or take 60 on these k-meshes, which is too little to rank them. The order that can't be ranked against this one has a net moment. In r²SCAN itself, the best order with opposed spins lies 9.1 meV per Ce below parallel spins.", "r²SCAN had relaxed the crystal to 15.49 Å³ per atom.", "Band gap (r²SCANh): none, so it is a metal."]}, "run_times": {"this_calculation": ["r²SCAN single point, 17 runs: from 7 s (3 atoms, 9×9×9 k-mesh, light settings) to 2.0 min (12 atoms, 216 k-points, spin-polarised, light settings) on 4 vCPUs (Intel Xeon), summing to 11 min.", "r²SCAN single point (6 atoms, 2,304 k-points, spin-polarised): 15 s on 16 vCPUs (AMD EPYC).", "r²SCAN relaxation (3 atoms, 800 k-points, spin-polarised, 6 steps): 66 s on 4 vCPUs (Intel Xeon).", "r²SCAN relaxation, 5 runs (spin-polarised): from 16 s (6 atoms, 384 k-points, 5 steps) to 67 s (3 atoms, 17×17×17 k-mesh, 8 steps) on 16 vCPUs, summing to 4.0 min.", "r²SCANh single point, 4 runs (spin-polarised): from 34 s (3 atoms, 8×8×8 k-mesh) to 75 s (6 atoms, 256 k-points) on 16 vCPUs, summing to 3.6 min.", "PBEsol+U single point, 4 runs (spin-polarised): from 2 s to 6 s (both of those: 6 atoms, 32 k-points) on 4 vCPUs, summing to 16 s.", "PBEsol+U search for the lowest filling of the orbitals, 2 runs (spin-polarised, light settings): 4 s (3 atoms, 75 k-points) and 29 s (6 atoms, 32 k-points) on 4 vCPUs (Intel Xeon).", "r²SCANh relaxation, 2 runs (spin-polarised): 2.2 min (3 atoms, 8×8×8 k-mesh, 5 steps) and 4.8 min (6 atoms, 256 k-points, 6 steps) on 16 vCPUs.", "Together these used 4.9 vCPU-hours."]}}